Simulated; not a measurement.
{"formula": "K3Sc(IO3)6", "space_group": "P-1", "property": "relaxed structure and formation energy", "method": {"name": "r²SCAN", "program": "our DFT code", "known_error": "On oxides and halides in our tests, it missed measured formation enthalpies by 0.07 eV per atom and volumes by 1% on average. Its competing phases and elements may have used any of our builds. Put on one zero, their energies agreed within 0.13 meV per atom in nine of ten, but about one magnetic run in fifty ended in another state."}, "notes": ["A learned potential took the relaxation's first steps, and DFT finished it. No distortion of lower symmetry was looked for, except any that an order of spins or orbitals brings, so the crystal may be unstable against one.", "The values with spin–orbit coupling rest on a further run, with no atom moved. All the others leave it out. In our tests on six compounds, our DFT code and VASP differed by 0.01 eV per atom on average in the coupling's effect on the formation energy.", "The hull is built from a list of measured and predicted phases of these elements, in the same method. Most of those were relaxed by a learned potential and then loosely by DFT, which in a few left the potential's cell as it was.", "In our tests the cohesive energies of 22 transition metals missed by 0.4 eV per atom on average, and a compound carries its elements' errors in proportion.", "A label such as K1 counts that element's sites, in the structure's order.", "The formation energy is relative to bcc K, hcp Sc (ferromagnetic in r²SCAN, unlike the real metal; the moments lower that metal by about 40 meV per Sc atom), solid I₂ and O₂ molecules.", "Our list of phases has no other structure of this formula, so none was compared.", "The gap in r²SCAN is typically 20 to 30% too narrow, by our tests."], "structure": {"cell": {"a": 6.927, "b": 7.057, "c": 10.615, "alpha": 98.32, "beta": 108.69, "gamma": 102.63}, "sites": [["K", "1a", 0, 0, 0], ["K", "2i", 0.3749, 0.0379, 0.7931], ["Sc", "1g", 0, 0.5, 0.5], ["I", "2i", 0.141, 0.556, 0.88], ["I", "2i", 0.2159, 0.9659, 0.3986], ["I", "2i", 0.4378, 0.4652, 0.3062], ["O", "2i", 0.0033, 0.8572, 0.2348], ["O", "2i", 0.0565, 0.5973, 0.7056], ["O", "2i", 0.1089, 0.4223, 0.1011], ["O", "2i", 0.1135, 0.8115, 0.5021], ["O", "2i", 0.298, 0.8072, 0.9671], ["O", "2i", 0.3092, 0.4688, 0.5436], ["O", "2i", 0.3848, 0.1958, 0.2628], ["O", "2i", 0.4133, 0.848, 0.3755], ["O", "2i", 0.4471, 0.4632, 0.8166]], "relaxed_in": "r²SCAN", "before_relaxation": {"source": "a guess, made by putting other elements into another crystal's structure, and relaxing or resizing it with learned potentials", "space_group": "P-1", "cell": {"a": 6.916, "b": 7.058, "c": 10.599, "alpha": 98.48, "beta": 108.37, "gamma": 102.9}, "sites": [["K", "1a", 0, 0, 0], ["K", "2i", 0.3678, 0.039, 0.7913], ["Sc", "1g", 0, 0.5, 0.5], ["I", "2i", 0.1412, 0.5574, 0.8809], ["I", "2i", 0.2196, 0.9651, 0.3974], ["I", "2i", 0.4361, 0.4628, 0.3041], ["O", "2i", 0.0065, 0.8486, 0.2321], ["O", "2i", 0.0547, 0.6006, 0.7053], ["O", "2i", 0.1124, 0.4229, 0.0995], ["O", "2i", 0.1134, 0.8116, 0.5021], ["O", "2i", 0.2991, 0.8119, 0.9695], ["O", "2i", 0.3097, 0.4688, 0.5442], ["O", "2i", 0.3833, 0.1901, 0.2615], ["O", "2i", 0.4222, 0.8477, 0.3778], ["O", "2i", 0.4471, 0.4658, 0.8204]]}}, "values": {"formation_energy_eV_per_atom": -1.024, "energy_above_hull_meV_per_atom": 0, "cohesive_energy_eV_per_atom": 3.35, "band_gap_eV": 4.12, "gap_is_direct": false, "least_direct_gap_eV": 4.15, "density_g_per_cm3": 4.31, "volume_Å3_per_atom": 16.66, "magnetic_order": "none", "formation_energy_with_spin_orbit_eV_per_atom": -1.011, "band_gap_with_spin_orbit_eV": 4.03, "least_direct_gap_with_spin_orbit_eV": 4.03, "dimensions_of_bonding": 3, "is_polar": false, "nearest_neighbours_Å": {"I–O": 1.79, "Sc–O": 2.07, "K–O": 2.69}, "neighbours": {"K1": "8 O at 2.79 to 3.05 Å", "K2": "8 O at 2.69 to 3.20 Å", "Sc": "6 O (2 at 2.07, 2 at 2.11 and 2 at 2.16 Å) [ScO₆ octahedron, angles 86 to 94°]", "I1, I2 and I3": "3 O at 1.79 to 1.86 Å [IO₃ trigonal pyramid]", "O1": "1 I at 1.81 Å and 2 K at 2.81 and 2.82 Å", "O2 and O4": "1 I at 1.84 to 1.85 Å, 1 Sc at 2.07 to 2.16 Å (I–O–Sc 139 to 149°) and 1 K at 3.02 to 3.20 Å", "O3, O8 and O9": "1 I at 1.81 to 1.84 Å and 1 K at 2.75 to 2.89 Å", "O5": "1 I at 1.79 Å and 3 K (1 at 2.69, 1 at 2.73 and 1 at 2.79 Å)", "O6": "1 I at 1.86 Å and 1 Sc at 2.11 Å (I–O–Sc 138°)", "O7": "1 I at 1.82 Å and 2 K at 2.72 and 3.05 Å"}, "shortest_distances_of_other_pairs_Å": {"K–K": 3.89}, "lowest_mixture_of_other_formulas": [{"formula": "KIO3", "space_group": "R3", "share_of_atoms": 0.536, "formation_energy_eV_per_atom": -0.994, "structure_is_from": "the Materials Project"}, {"formula": "Sc(IO3)3", "space_group": "R-3", "share_of_atoms": 0.464, "formation_energy_eV_per_atom": -1.002, "structure_is_from": "the Materials Project"}], "energy_above_that_mixture_meV_per_atom": -27}, "notes_on_the_results": {"notes": ["Through its 6 O, Sc shares corners with 6 I. Through its 3 O, each I shares a corner with 1 Sc. That count leaves out K.", "The relaxed crystal is itself among the listed phases, one built by analogy with a form of K₃InI₆O₁₈.", "No moments survive from a start with parallel spins.", "The band gap is indirect, from a point near k = (−0.5, 0.5, 0.25) to a point near k = (−0.48, 0.2, 0.45). At their nearest, the two edges' k-points lie 0.28 Å⁻¹ apart. The least direct gap lies at a point near k = (0.41, −0.43, 0.34). Here k is in the reciprocal axes of the conventional cell."]}, "run_times": {"relaxation_and_ground_state": ["The learned potential PET-MAD, first guess at the structure, which DFT may not use (28 atoms): 12 s on 4 vCPUs (Intel Xeon).", "Our DFT code, r²SCAN single point, 2 runs (28 atoms): 29 s (24 k-points, spin-polarised) and 36 s (96 k-points) on 16 vCPUs (Intel Xeon).", "Our DFT code, r²SCAN single point (28 atoms, 18 k-points): 23 s on 4 vCPUs (Intel Xeon).", "Our DFT code, r²SCAN relaxation (28 atoms, 24 k-points, 8 steps): 18 s on 16 vCPUs (Intel Xeon).", "Our DFT code, r²SCAN single point with band energies, 3 runs (28 atoms, 24 k-points): from 15 s (bands at 40 k-points) to 30 s (bands at 92 k-points) on 16 vCPUs (Intel Xeon), summing to 64 s.", "Our DFT code, r²SCAN+SOC single point with band energies (28 atoms, 18 k-points, bands at 17 k-points): 19 s on 16 vCPUs (Intel Xeon).", "Together these used 47 vCPU-minutes."]}}